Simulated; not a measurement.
{"formula": "B6Sb", "space_group": "R-3m", "property": "orbital make-up of the electronic states", "method": {"name": "r²SCAN, with Löwdin's projections of the states", "program": "our DFT code", "known_error": "In our tests on 61 crystals, our DFT code and VASP agreed within 0.05 eV on a centre and 1 point on a share nine times in ten, but another choice of orbitals often changes a share by 10 to 60% of itself, and typically moves a centre by 0.1 eV, or by 0.3 for an early metal's d and 0.7 for a metal's p."}, "notes": ["Our DFT code projects the states on free atoms' orbitals, made orthogonal by Löwdin's method, and our own script averages over energy, so counts and shares are approximate.", "A shell's centre is the mean energy of the middle 80% of its filled states, over all its element's atoms, and its marks are the means around their 10% and 90% points. Its count includes its share of the bonds, so a formally empty shell has one too.", "Energies are from the valence-band top, and states are counted down to −17 eV. A shell may have gaps between its marks, so its centre is a mean and needn't be a level. Weight in a distant band can pull a mark far out, and the centre too.", "The shares of the highest filled and the lowest empty state are means over any states that are degenerate with them. Those within 0.3 eV can differ, since a flatter band nearby can outweigh that state.", "These states are calculated without spin–orbit coupling, which would split Sb 5p.", "The remaining notes are on the crystal's structure and ground state.", "The gap in r²SCAN is typically 20 to 30% too narrow, by our tests."], "caution": "Some of these results are doubtful; see the notes after them.", "structure": {"cell": {"a": 6.444, "c": 12.062}, "sites": [["B", "18h", 0.1015, 0.8985, 0.3806], ["B", "18h", 0.1418, 0.8582, 0.5275], ["Sb", "6c", 0, 0, 0.1104]], "relaxed_in": "r²SCAN", "starting_structure": "a calculated one from the Open Quantum Materials Database"}, "values": {"filled_shells": {"B 2p": {"electrons_per_atom": 2.4, "centre_eV": null, "lower_mark_eV": null, "upper_mark_eV": -0.9}, "Sb 5s": {"electrons_per_atom": 1.3, "centre_eV": -9.06, "lower_mark_eV": -12.0, "upper_mark_eV": -4.5}, "Sb 5p": {"electrons_per_atom": 2.9, "centre_eV": -2.61, "lower_mark_eV": -7.7, "upper_mark_eV": -0.5}}, "shares_within_0.3_eV_of_the_valence_band_top_percent": {"B 2p": 63, "Sb 5p": 35, "the rest": 2}, "shares_within_0.3_eV_of_the_conduction_band_bottom_percent": {"B 2p": 29, "Sb 5s": 24, "Sb 5p": 9, "the rest": 38}, "shares_of_the_highest_filled_state_percent": {"B 2p": 64, "Sb 5p": 35, "the rest": 1}, "shares_of_the_lowest_empty_state_percent": {"B 2p": 27, "Sb 5s": 26, "Sb 5p": 6, "the rest": 41}}, "ground_state": {"method": "r²SCAN", "program": "our DFT code", "energy_above_hull_meV_per_atom": 1, "magnetic_order": "none"}, "notes_on_the_results": {"notes": ["Part of B 2p lies far down, among the s bands, which pull its lower mark down to −10.7 eV, and can pull its centre too, which comes out at −4.37 eV, so neither is given as a value.", "The rest of the states lies in shells that aren't named, such as most elements' outer s, or in no orbital, as between the atoms. At the lowest empty state it is so large that the named shells are a poor description."]}, "run_times": {"this_property": ["Our DFT code, r²SCAN single point with density of states (14 atoms, 5×5×5 k-mesh, 11×11×11 k-mesh for the density of states): 8 s on 16 vCPUs (AMD EPYC)."]}}